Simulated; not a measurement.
{"formula": "Pr3GdAl4O12", "space_group": "R32", "property": "refractive index and optical absorption", "method": {"name": "r²SCAN by independent particles, moved to HSE06's gap, without excitons, local fields, phonons or spin–orbit coupling", "program": "our DFT code", "known_error": "We have no test on magnets or with 4f electrons held in the core, and in our tests on 54 other crystals with direct gaps over 1.2 eV, it missed the refractive index measured below the gap by 3% on average."}, "notes": ["In a magnet one shift for all transitions is crude, and those within an ion's own shell, which colour many such crystals, are missing. The 4f electrons of Pr are held in the core, so every transition from or to them is missing, and the real crystal can absorb light below these onsets. r²SCAN misplaces the f levels of Gd, so the transitions from or to them are unreliable.", "Spin–orbit coupling, which is left out, may lower the onsets.", "Coordinates of k are in the reciprocal axes of the conventional cell.", "The remaining notes are on the crystal's structure and ground state.", "Pr is calculated as trivalent, with its 4f electrons held in the core, so their moment and levels are left out. Its PAW file is pslibrary's, regenerated with an added f projector that was set by agreement with VASP.", "Pr's filled 4f level can really lie above the anions' bands, and narrow the gap greatly.", "The gap in r²SCAN is usually too narrow, unless a real 4f level lies inside it.", "r²SCAN can choose the wrong magnetic order, or give one to a crystal that really has none."], "caution": "The crystal's structure or ground state is in some doubt; see the notes after the results.", "values": {"refractive_index_at_long_wavelengths": 1.97, "electronic_permittivity": 3.89, "refractive_index_at_589_nm": 2.0, "refractive_index_at_589_nm_by_polarisation": {"across c": 2.01, "along c": 1.98}, "birefringence_at_long_wavelengths": 0.027, "birefringence_at_589_nm": 0.028, "abbe_number": 54, "onset_of_direct_absorption_at_1_per_μm_eV": 5.81, "onset_above_band_gap_eV": 0.12, "onset_of_direct_absorption_at_10_per_μm_eV": 7.09, "direct_absorption_at_589_nm_per_μm": 0, "efficiency_of_an_ideal_solar_cell_0.5_μm_thick_by_direct_absorption_percent": 0.0}, "structure": {"cell": {"a": 5.339, "c": 25.867}, "sites": [["Pr", "3a", 0, 0, 0], ["Pr", "6c", 0, 0, 0.2498], ["Gd", "3b", 0, 0, 0.5], ["Al", "6c", 0, 0, 0.1253], ["Al", "6c", 0, 0, 0.3755], ["O", "9d", 0.4565, 0, 0], ["O", "9e", 0.4402, 0, 0.5], ["O", "18f", 0.0011, 0.546, 0.2493]], "relaxed_in": "r²SCAN", "starting_structure": "a guess, made by putting other elements into another crystal's structure, and relaxing or resizing it with learned potentials"}, "ground_state": {"method": "r²SCAN", "program": "our DFT code", "energy_above_hull_meV_per_atom": 7, "magnetic_order_without_the_4f_moments_of_Pr": "ferromagnetic", "kind_of_order_is_decided_in_this_method": false}, "notes_on_the_results": {"notes": ["Every transition is moved up by 1.43 eV, which makes the least direct gap 5.74 eV, as in HSE06. The band gap in HSE06 is 5.69 eV, and without phonons nothing is absorbed between the two. The calculated cell is nearly 4 copies of a smaller one, whose bands it folds together, so the least direct gap here may be an indirect gap of that smaller cell.", "The transition across r²SCAN's least direct gap, at the zone-boundary point k = (0, 0.5, 1) in this cell's folded zone, is weak: its Kane energy 2|p|²/m is 0.06 eV, as a mean over polarisations (0.07 across c and 0.05 along c). That is summed over the 3 transitions within about 0.03 eV of the lowest. The first transition at that point whose mean Kane energy is 1 eV or more lies 2.38 eV higher.", "The polarisations' onsets lie close together: their spread, from where one reaches 1 per μm to where all do, is 0.03 eV.", "Up to 13 eV, the mean ε₂, smoothed by 0.1 eV, has a peak of 7.0 at 9.6 eV.", "The onsets share the error of HSE06's gap. In our tests on crystals other than halides to which it gave 4 to 6 eV, HSE06 missed 14 measured band gaps by 0.4 eV on average, nearly always too narrow, and 28 edges of absorption by as much, either way.", "The remaining notes are on the crystal's structure and ground state.", "The magnetic order is undecided, since the lowest states are too close to rank with confidence."]}, "run_times": {"this_property": ["Our DFT code, HSE06 single point with band energies (20 atoms, 36 k-points, bands at 3 k-points, spin-polarised): 85 s on 16 vCPUs (AMD EPYC).", "Our DFT code, r²SCAN single point with independent-particle optics (20 atoms, 196 k-points, 149 bands, k·p interpolation between the k-points, spin-polarised): 71 s on 16 vCPUs (Intel Xeon).", "Our DFT code, r²SCAN single point with independent-particle optics (20 atoms, 196 k-points, 1 k-point for the optics, 59 empty bands, spin-polarised): 37 s on 16 vCPUs (Intel Xeon).", "Together these used 51 vCPU-minutes."]}}